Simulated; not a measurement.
{"formula": "UAu2In", "space_group": "Fm-3m", "property": "surface energy and work function", "of": {"face": "(1 0 0)", "terminations": ["2 Au, with UIn at 1.80 Å beneath it as cut", "UIn, with 2 Au at 1.79 Å beneath it as cut"]}, "method": {"name": "r²SCAN on a slab", "program": "dft", "known_error": "In our r²SCAN tests on four faces of Fe and Ni, work functions were 0.25 to 1.0 eV too low, and Fe's mean surface energy matched measurement; other magnets' are untested."}, "notes": ["The slab was started in the crystal's magnetic order, and no other was tried at the face.", "Its f electrons can settle in other orbitals than the crystal's, which isn't checked directly. In our tests that moved a metal's surface energy by about 0.1 J/m², and made an oxide's far too high.", "The surface stress is rough: in our test on one face of a metal, it went from 0.8 to 1.9 N/m with the mesh and the thickness.", "The moments are sizes, for each element's outermost atoms, however deep those lie. Each is within a sphere whose radius is about 0.4 of its atom's shortest bond, so a change in that bond at the face changes the value by that alone.", "The cut breaks 16.4 Au–In (3.05 Å), 16.4 U–Au (3.05 Å), 8.2 Au–Au (3.59 Å) and 8.2 U–In (3.59 Å) bonds per nm², for the two new faces together.", "The slab's two sides differ, so its energy and stress are their means, and any pair of numbers is in the order of the terminations.", "The slab is bare and stoichiometric. A learned potential (PET-OMat) chose its cut and starting positions, from which r²SCAN relaxed it, with its middle held. A reconstruction may have been missed, and no other thickness was tried.", "The values leave out spin–orbit coupling.", "The remaining notes are on the crystal's structure and ground state.", "A partly filled 5f shell has several states in r²SCAN, and a calculation can end in one that is up to 0.1 eV per atom above the lowest, with another gap and another ranking of the magnetic orders. In our tests, r²SCAN's volumes for metals with moments on uranium ran from 4% too small to 7% too large.", "DFT can miss strong correlation in the 5f bands of uranium, so the real states at the Fermi level may be quite different.", "r²SCAN can give a metal moments that are too large, or that the real one lacks, and can choose the wrong order."], "caution": "Some of these results are doubtful; see the notes after them.", "structure": {"cell": {"a": 7.054}, "sites": [["U", "4a", 0, 0, 0], ["Au", "8c", 0.25, 0.25, 0.25], ["In", "4b", 0.5, 0.5, 0.5]], "relaxed_in": "r²SCAN", "starting_structure": "a measured one from the Crystallography Open Database", "slab": {"atoms": 16, "thickness_A": 14.4, "surface_cell": {"a": 4.94, "b": 4.94, "gamma": 90.0}}}, "values": {"mean_surface_energy_J_per_m2": 1.33, "work_function_eV": [4.57, 3.39], "mean_tensile_surface_stress_averaged_over_directions_N_per_m": 1.0, "outer_atoms_move_out_from_slab_middle_A": [{"Au": -0.11}, {"U": -0.07, "In": -0.01}], "moment_within_spheres_of_topmost_atoms_μB": [{"U": 2.51}, {"U": 2.61}], "their_moment_within_spheres_in_the_crystal_μB": [{"U": 2.48}, {"U": 2.48}]}, "ground_state": {"method": "r²SCAN", "program": "dft", "energy_above_hull_meV_per_atom": 0, "magnetic_order": "antiferromagnetic"}, "notes_on_the_results": {"notes": ["Those differ slightly, which adds to the error of any difference between the runs, and can by itself fail a check.", "Another cut of this face gives 1.26 J/m².", "The remaining notes are on the crystal's structure and ground state.", "The ground state's moments on uranium are the spins alone, without the orbital moments that spin–orbit coupling brings. The real moments on uranium, and their order, may be quite different, and in many such metals they vanish.", "In its magnetic order, a distortion strains the crystal by up to 1.8%, which is averaged out in the structure that is given.", "Spin–orbit coupling takes the ground state's density of states at the Fermi level from 0.58 to 0.69 per eV per atom."]}, "run_times": {"this_property": ["The learned potential PET-OMat, first guess at the structure, which DFT may not use (8 atoms): 9 s on 4 vCPUs (AMD EPYC).", "The learned potential PET-OMat, screening and relaxations of candidate slabs, 3 runs (at most 96 atoms): from 36 s (1 face) to 84 s (8 faces) on 16 vCPUs, summing to 2.6 min.", "r²SCAN relaxation in a fixed cell, 3 runs (spin-polarised, cell with vacuum, 4 steps): from 5.2 min (16 atoms, 64 k-points) to 22 min (24 atoms, 40 k-points) on 16 vCPUs (AMD EPYC), summing to 47 min.", "r²SCAN single point, 5 runs (spin-polarised): from 36 s (8 atoms, 1,232 k-points) to 5.0 min (24 atoms, 77 k-points, cell with vacuum) on 16 vCPUs (AMD EPYC), summing to 12 min.", "r²SCAN single point, 3 runs (spin-polarised): from 41 s (8 atoms, 1,210 k-points) to 27 min (24 atoms, 77 k-points, cell with vacuum) on 16 vCPUs (AMD EPYC), summing to 30 min.", "r²SCAN relaxation in a fixed cell, 2 runs (spin-polarised, cell with vacuum, 5 steps): 66 s (16 atoms, 64 k-points) and 6.9 min (24 atoms, 40 k-points) on 16 vCPUs (AMD EPYC).", "Together these used 27 vCPU-hours.", "These runs were for 5 cuts of its faces together."]}}